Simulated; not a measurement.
{"formula": "Co13Zn3", "space_group": "Amm2", "property": "electric field gradients and quadrupole couplings", "method": {"name": "r²SCAN", "program": "dft", "known_error": "In our tests on 74 crystals, none a known magnet or with a U, 83 quadrupole couplings lay typically 10% from the measured ones, but small ones can be far off, and in four salts with nearly degenerate d orbitals Fe's Mössbauer splittings were mostly 1.6 to 3 times too large."}, "notes": ["The gradients are for atoms at rest. Vzz is the tensor's principal value of largest size. A coupling is the size of eQVzz/h, for the isotope's tabulated quadrupole moment Q (Stone, IAEA, INDC(NDS)-0833, 2021). A site's number counts its element's sites in the structure's order.", "The gradients are those of the magnetic state, whose order, uneven filling of the orbitals or slight distortion can give a site a gradient or an asymmetry that the structure's symmetry forbids. Where it makes a site's atoms differ, the largest is given. An NQR line leaves out the hyperfine field of that order, which would split it.", "The remaining notes are on the crystal's structure and ground state.", "r²SCAN puts the magnetic metals Cr, Fe and Co too low in energy beside many of their compounds, so one that has been made can seem unstable, most of all where that element is among its competing phases.", "r²SCAN can give a metal moments that are too large, or that the real one lacks, and can choose the wrong order."], "caution": "Some of these results are doubtful; see the notes after them.", "values": {"sites": {"Co1": {"Vzz_1e21_V_per_m2": 2.62, "asymmetry": 0.53, "Vzz_axis": "along a", "isotope": "59Co", "quadrupole_coupling_size_MHz": 26.6, "highest_NQR_line_MHz": 5.53}, "Co2": {"Vzz_1e21_V_per_m2": -2.02, "asymmetry": 0.25, "Vzz_axis": "along c", "isotope": "59Co", "quadrupole_coupling_size_MHz": 20.5, "highest_NQR_line_MHz": 4.37}, "Co3": {"Vzz_1e21_V_per_m2": 1.44, "asymmetry": 0.33, "Vzz_axis": "along a", "isotope": "59Co", "quadrupole_coupling_size_MHz": 14.6, "highest_NQR_line_MHz": 3.1}, "Co4": {"Vzz_1e21_V_per_m2": 1.88, "asymmetry": 0.71, "Vzz_axis": "at 67° to its shortest bond (to Co)", "isotope": "59Co", "quadrupole_coupling_size_MHz": 19.1, "highest_NQR_line_MHz": 3.87}, "Co5": {"Vzz_1e21_V_per_m2": 1.26, "asymmetry": 0.78, "Vzz_axis": "at 63° to its shortest bond (to Co)", "isotope": "59Co", "quadrupole_coupling_size_MHz": 12.8, "highest_NQR_line_MHz": 2.56}, "Co6": {"Vzz_1e21_V_per_m2": 1.74, "asymmetry": 0.55, "Vzz_axis": "at 61° to its shortest bond (to Co)", "isotope": "59Co", "quadrupole_coupling_size_MHz": 17.7, "highest_NQR_line_MHz": 3.67}, "Co7": {"Vzz_1e21_V_per_m2": -1.24, "asymmetry": 0.89, "Vzz_axis": "at 35° to its shortest bond (to Co)", "isotope": "59Co", "quadrupole_coupling_size_MHz": 12.6, "highest_NQR_line_MHz": 2.47}, "Zn1": {"Vzz_1e21_V_per_m2": 1.54, "asymmetry": 0.85, "isotope": "67Zn", "quadrupole_coupling_size_MHz": 4.54, "highest_NQR_line_MHz": 1.23}, "Zn2": {"Vzz_1e21_V_per_m2": 2.02, "asymmetry": 0.3, "isotope": "67Zn", "quadrupole_coupling_size_MHz": 5.97, "highest_NQR_line_MHz": 1.76}}}, "structure": {"cell": {"a": 5.68, "b": 8.008, "c": 8.011}, "sites": [["Co", "2a", 0, 0, 0.0183], ["Co", "2a", 0, 0, 0.5], ["Co", "2b", 0.5, 0, 0.5016], ["Co", "4c", 0.2482, 0, 0.2623], ["Co", "4d", 0, 0.2415, 0.2595], ["Co", "4e", 0.5, 0.2403, 0.258], ["Co", "8f", 0.2455, 0.2452, 0.5102], ["Zn", "2b", 0.5, 0, 1.0106], ["Zn", "4c", 0.2461, 0, 0.7565]], "relaxed_in": "r²SCAN", "starting_structure": "a calculated one from the Alexandria database"}, "ground_state": {"method": "r²SCAN", "program": "dft", "energy_above_hull_meV_per_atom": 31, "magnetic_order": "ferromagnetic"}, "notes_on_the_results": {"notes": ["By Löwdin's projections, Co1's d orbitals hold 7.79 electrons, and dxy + dx²−y² − (dxz + dyz)/2 − dz² is +0.06, with z along the axis of Vzz; Co2's d orbitals hold 7.79 electrons, and dxy + dx²−y² − (dxz + dyz)/2 − dz² is −0.13, with z along the axis of Vzz; Co4's d orbitals hold 7.73 electrons, and dxy + dx²−y² − (dxz + dyz)/2 − dz² is +0.08, with z along the axis of Vzz. These counts move charge from anions to cations, so they compare only between sites with like neighbours, and to about 0.03 electron. A positive imbalance makes Vzz more positive, but uneven p orbitals, which aren't counted, often outweigh it.", "At Zn1 and Zn2, a coarser mesh of k-points may change the gradient by up to a quarter, or by 0.04 × 10²¹ V/m² where it is small.", "Where the asymmetry is near 1, Vzz's sign and axis say little.", "The remaining notes are on the crystal's structure and ground state.", "The crystal's relaxation moved far from the starting structure."]}, "run_times": {"this_property": ["r²SCAN single point with electric field gradients, 2 runs (16 atoms, spin-polarised): 3.4 min (432 k-points) and 9.4 min (1,008 k-points) on 16 vCPUs (Intel Xeon).", "r²SCAN single point (16 atoms, 432 k-points, spin-polarised): 4.7 min on 16 vCPUs (Intel Xeon).", "Together these used 4.7 vCPU-hours."]}}